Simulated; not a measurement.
{"formula": "PaHBr6", "space_group": "P-1", "property": "spin–orbit splittings at the band edges", "method": {"name": "r²SCAN with spin–orbit coupling", "program": "dft", "known_error": "In our tests on 11 semiconductors with no atom heavier than tellurium, r²SCAN's split-off energies were typically 5% under the measured ones (in Carrier and Wei, arXiv:cond-mat/0403409), while its gaps are usually too narrow, and its spin splittings have had only one test against measurement (Sakano et al., arXiv:1205.3005)."}, "notes": ["The bands, and so the gap, were made self-consistent with spin–orbit coupling, with no atom moved.", "The crystal has an inversion, which with time reversal keeps every level twofold, so no band's spins are split.", "Coordinates of k are in the reciprocal axes of the conventional cell.", "The remaining notes are on the crystal's structure and ground state.", "Few compounds of Pa have been made, so a missing competing phase is likelier than usual.", "Where empty 5f levels set the gap, that in r²SCAN+rVV10 can be far narrower than a hybrid functional's, and we haven't tested it against measurement.", "With spin–orbit coupling a gap in r²SCAN+rVV10 is usually too narrow, so it needn't be nearer the real one than the gap without."], "caution": "The crystal's structure or ground state is in some doubt; see the notes after the results.", "values": {"r²SCAN_gap_without_the_coupling_eV": 2.15, "r²SCAN_gap_with_the_coupling_eV": 1.98, "valence_top_at": "near k = (−0.58, 0.25, 0.17)", "conduction_bottom_at": "near k = (0.17, −0.42, 0.42)", "valence_spin_splitting_meV": 0, "valence_spin_splitting_coefficient_α_eV_Å": 0, "conduction_spin_splitting_meV": 0, "conduction_spin_splitting_coefficient_α_eV_Å": 0}, "structure": {"cell": {"a": 6.769, "b": 6.909, "c": 7.349, "alpha": 86.94, "beta": 117.77, "gamma": 121.42}, "sites": [["Pa", "1a", 0, 0, 0], ["H", "1c", 0, 0.5, 0], ["Br", "2i", 0.1478, 0.4215, 0.2227], ["Br", "2i", 0.1496, 0.2316, 0.7385], ["Br", "2i", 0.4942, 0.1003, 0.2539]], "relaxed_in": "r²SCAN+rVV10", "starting_structure": "a calculated one from the Alexandria database"}, "ground_state": {"method": "r²SCAN+rVV10", "program": "dft", "energy_above_hull_meV_per_atom": 13, "magnetic_order": "none"}, "notes_on_the_results": {"notes": ["Without the coupling, neither edge is a threefold level that lies clear of the other bands, so no split-off energy is given.", "The remaining notes are on the crystal's structure and ground state.", "The crystal's relaxation moved far from the starting structure."]}, "run_times": {"this_property": ["r²SCAN single point (8 atoms, 48 k-points): 7 s on 4 vCPUs (AMD EPYC).", "r²SCAN single point (8 atoms, 180 k-points): 5 s on 16 vCPUs (AMD EPYC).", "r²SCAN single point with band energies (8 atoms, 48 k-points, bands at 114 k-points): 9 s on 16 vCPUs (Intel Xeon).", "r²SCAN single point with band energies, 2 runs (8 atoms, 48 k-points): 9 s (bands at 37 k-points) and 9 s (bands at 30 k-points) on 4 vCPUs (AMD EPYC).", "r²SCAN+SOC single point with band energies (8 atoms, 48 k-points, with a search for the band edges over many further k-points): 15 s on 16 vCPUs (Intel Xeon).", "Together these used 9.4 vCPU-minutes."]}}